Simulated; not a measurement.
{"formula": "Nb3PTe3", "space_group": "P6_3/m", "property": "electric field gradients and quadrupole couplings", "method": {"name": "r²SCAN", "program": "dft", "known_error": "In our tests on 74 crystals, 83 quadrupole couplings of various elements lay typically 10% from the measured ones, and within 25% four times in five, though small ones can be far off."}, "notes": ["The gradients are for atoms at rest. Vzz is the tensor's principal value of largest size. A coupling is the size of eQVzz/h, for the isotope's tabulated quadrupole moment Q (Stone, IAEA, INDC(NDS)-0833, 2021).", "Spin–orbit coupling is left out, which can move the gradients at and beside Te. In our tests it moved some heavy elements' by next to nothing, and Bi's in Bi₂Se₃ by over half."], "caution": "Some of these results are doubtful; see the notes after them.", "structure": {"cell": {"a": 10.415, "c": 3.543}, "sites": [["Nb", "6h", 0.5111, 0.137, 0.25], ["P", "2c", "1/3", "2/3", 0.25], ["Te", "6h", 0.3288, 0.2825, 0.25]], "relaxed_in": "r²SCAN", "starting_structure": "a guess, made by putting other elements into another crystal's structure, and relaxing or resizing it with learned potentials"}, "values": {"sites": {"Nb": {"Vzz_1e21_V_per_m2": -3.61, "asymmetry": 0.36, "Vzz_axis": "at right angles to c", "isotope": "93Nb", "quadrupole_coupling_size_MHz": 27.9, "highest_NQR_line_MHz": 4.6}, "P": {"Vzz_1e21_V_per_m2": -0.07, "asymmetry": 0.0}, "Te": {"Vzz_1e21_V_per_m2": -15.4, "asymmetry": 0.17}}}, "ground_state": {"method": "r²SCAN", "program": "dft", "energy_above_hull_meV_per_atom": 43, "magnetic_order": "none"}, "notes_on_the_results": {"notes": ["By Löwdin's projections, Nb's d orbitals hold 4.40 electrons, and dxy + dx²−y² − (dxz + dyz)/2 − dz² is −0.01, with z along the axis of Vzz. These counts move charge from anions to cations, so they compare only between sites with like neighbours, and to about 0.03 electron. A positive imbalance makes Vzz more positive, but uneven p orbitals, which aren't counted, often outweigh it.", "At P and Te, a coarser mesh of k-points may change the gradient by up to a quarter, or by 0.04 × 10²¹ V/m² where it is small."]}, "run_times": {"this_property": ["r²SCAN single point with electric field gradients, 2 runs (14 atoms): 9 s (350 k-points) and 17 s (648 k-points) on 16 vCPUs (AMD EPYC).", "r²SCAN single point (14 atoms, 350 k-points): 12 s on 16 vCPUs (AMD EPYC).", "Together these used 10 vCPU-minutes."]}}